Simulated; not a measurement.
{"material": "amorphous Hf₀.₈Dy₀.₂O₁.₉ on 4H-SiC", "family": "amorphous insulators on GaN and silicon carbide", "design": {"channel": "4H-SiC", "host": "Hf", "guest": "Dy", "share": 0.2, "nitrogen": 0}, "what": "one periodic stack of amorphous Hf₀.₈Dy₀.₂O₁.₉ and 4H-SiC(0001), with two interfaces", "formula": "Dy6Hf24C120H24O69Si120", "method": "Quenched from the melt with the learned potential PET-MAD, and partly relaxed in r²SCAN (our DFT code) with the channel's inner planes held. The barriers use this stack's line-up, HSE06 edges for the channel, and dielectric-dependent PBE0 edges for the vibrating glass. The channel is two mirrored halves, whose backs are capped with hydrogen and face each other across a gap.", "check_against_measurements": {"summary": "Barriers for holes were compared with 18 photoemission values from three groups, mostly of simple oxides on GaN. A change of insulator within one group's values was 0.63 eV off, against 1.03 eV for predicting no change, but among the metal oxides alone it was hardly better than predicting no change. Barriers for electrons failed the same check (1.6 eV off, no better than no change), and oxynitrides, the interface's own dipole and the other properties are unchecked.", "properties": {"barrier for holes": {"bar": "missed, with an error in a change of 0.63 eV, where 0.5 was allowed and predicting no change gives 1.03", "least_change_taken_as_resolved": "0.65 eV"}}, "failed": {"barrier for electrons": "an error in a change of 1.63 eV, against a bar of 0.50 and 1.60 for predicting no change"}}, "known_limit": "Against 12 measured cases on GaN and SiC, ten of this method's conduction edges were within about 0.8 eV, as often high as low. MgO's was about 3 eV too low, and that of an oxide of Al and Ti 1.5 eV too high. So a change in the barrier for electrons between insulators was no better than predicting none. Where our DFT code holds a lanthanide's 4f shell in the core, it uses pslibrary's PAW files with an added f projector. That projector was set by agreement with VASP, so a repeat in VASP isn't wholly independent.", "caveats": ["The learned potential treated Dy as Y. DFT has Dy with its 4f shell in the core, so the edges leave out any 4f levels.", "By our own rule, a cell is partly crystallised if its cations' strongest Bragg peak is over half a perfect crystal's. Glassy ones have 0.15 to 0.4 of it, and some lie between.", "The hybrid's gaps of these glasses can miss those of real films by about 2 eV either way. Silica's is 9.9 eV against a measured 8.9 (Afanas'ev and Stesmans, 2000), and MgO's barriers on GaN are 2.3 eV for holes and 0.1 for electrons, against a measured 1.2 and 2.8 (Supardan and colleagues, 2019)."], "against_photoemission": "This very pair wasn't compared. In the check's HfO₂ on 4H-SiC, the insulator's conduction edge over the channel's valence edge is 0.23 eV above one group's measured value, and the barrier for holes is 0.57 eV above one group's measured value. This design may miss by another amount.", "quench_ps": 13.8, "partly_crystallised": false, "strongest_bragg_peak_of_the_cations": 0.299, "barriers_ev": {"electrons": 0.264, "holes": 2.801}, "r2scan_gap_at_one_k_point_ev": 2.364, "largest_force_left_ev_angstrom": 0.069, "structure_from_learned_potential": {"lattice_angstrom": [[9.228, 5.328, 0.0], [-9.228, 5.328, 0.0], [0.0, 0.0, 43.419]], "sites_fractional": [["Si", 0.9982, 0.5032, 0.6313], ["Si", 0.1671, 0.8332, 0.6291], ["Si", 0.9979, 0.0002, 0.6311], ["Si", 0.1678, 0.3296, 0.6317], ["Si", 0.328, 0.6611, 0.6309], ["Si", 0.331, 0.1638, 0.6322], ["Si", 0.4983, 0.4977, 0.6323], ["Si", 0.667, 0.8332, 0.6315], ["Si", 0.5008, 0.9999, 0.6319], ["Si", 0.6656, 0.3321, 0.6311], ["Si", 0.8307, 0.6663, 0.6312], ["Si", 0.8339, 0.1688, 0.6314], ["C", 0.1647, 0.6656, 0.6158], ["C", 0.3339, 0.0011, 0.6167], ["C", 0.1663, 0.1643, 0.6167], ["C", 0.3331, 0.4966, 0.6168], ["C", 0.4979, 0.8307, 0.6176], ["C", 0.4974, 0.3309, 0.6177], ["C", 0.6641, 0.6642, 0.6171], ["C", 0.8325, 0.0012, 0.6169], ["C", 0.6669, 0.1668, 0.6167], ["C", 0.8309, 0.4999, 0.6166], ["C", 0.9976, 0.8327, 0.6167], ["C", 0.0026, 0.336, 0.6177], ["Si", 0.1662, 0.6661, 0.5728], ["Si", 0.3337, 0.0008, 0.5733], ["Si", 0.1669, 0.1663, 0.5733], ["Si", 0.3334, 0.4993, 0.5734], ["Si", 0.4996, 0.8329, 0.5737], ["Si", 0.4992, 0.3328, 0.5736], ["Si", 0.6658, 0.6658, 0.5735], ["Si", 0.8331, 0.0003, 0.5734], ["Si", 0.6667, 0.1666, 0.5734], ["Si", 0.8328, 0.5, 0.5732], ["Si", 0.9992, 0.8332, 0.5732], ["Si", 0.0008, 0.3341, 0.5737], ["C", 0.1667, 0.5, 0.5588], ["C", 0.3333, 0.8333, 0.5588], ["C", 0.1667, 1.0, 0.5588], ["C", 0.3333, 0.3333, 0.5588], ["C", 0.5, 0.6667, 0.5588], ["C", 0.5, 0.1667, 0.5588], ["C", 0.6667, 0.5, 0.5588], ["C", 0.8333, 0.8333, 0.5588], ["C", 0.6667, 1.0, 0.5588], ["C", 0.8333, 0.3333, 0.5588], ["C", 0.0, 0.6667, 0.5588], ["C", 0.0, 0.1667, 0.5588], ["Si", 0.1667, 0.5, 0.5152], ["Si", 0.3333, 0.8333, 0.5152], ["Si", 0.1667, 1.0, 0.5152], ["Si", 0.3333, 0.3333, 0.5152], ["Si", 0.5, 0.6667, 0.5152], ["Si", 0.5, 0.1667, 0.5152], ["Si", 0.6667, 0.5, 0.5152], ["Si", 0.8333, 0.8333, 0.5152], ["Si", 0.6667, 1.0, 0.5152], ["Si", 0.8333, 0.3333, 0.5152], ["Si", 0.0, 0.6667, 0.5152], ["Si", 0.0, 0.1667, 0.5152], ["C", 0.1667, 0.6667, 0.5007], ["C", 0.3333, 0.0, 0.5007], ["C", 0.1667, 0.1667, 0.5007], ["C", 0.3333, 0.5, 0.5007], ["C", 0.5, 0.8333, 0.5007], ["C", 0.5, 0.3333, 0.5007], ["C", 0.6667, 0.6667, 0.5007], ["C", 0.8333, 0.0, 0.5007], ["C", 0.6667, 0.1667, 0.5007], ["C", 0.8333, 0.5, 0.5007], ["C", 0.0, 0.8333, 0.5007], ["C", 0.0, 0.3333, 0.5007], ["Si", 0.1667, 0.6667, 0.4572], ["Si", 0.3333, 0.0, 0.4572], ["Si", 0.1667, 0.1667, 0.4572], ["Si", 0.3333, 0.5, 0.4572], ["Si", 0.5, 0.8333, 0.4572], ["Si", 0.5, 0.3333, 0.4572], ["Si", 0.6667, 0.6667, 0.4572], ["Si", 0.8333, 0.0, 0.4572], ["Si", 0.6667, 0.1667, 0.4572], ["Si", 0.8333, 0.5, 0.4572], ["Si", 0.0, 0.8333, 0.4572], ["Si", 0.0, 0.3333, 0.4572], ["C", 1.0, 0.5, 0.4428], ["C", 0.1667, 0.8333, 0.4428], ["C", 0.0, 0.0, 0.4428], ["C", 0.1667, 0.3333, 0.4428], ["C", 0.3333, 0.6667, 0.4428], ["C", 0.3333, 0.1667, 0.4428], ["C", 0.5, 0.5, 0.4428], ["C", 0.6667, 0.8333, 0.4428], ["C", 0.5, 1.0, 0.4428], ["C", 0.6667, 0.3333, 0.4428], ["C", 0.8333, 0.6667, 0.4428], ["C", 0.8333, 0.1667, 0.4428], ["Si", 1.0, 0.5, 0.3992], ["Si", 0.1667, 0.8333, 0.3992], ["Si", 0.0, 0.0, 0.3992], ["Si", 0.1667, 0.3333, 0.3992], ["Si", 0.3333, 0.6667, 0.3992], ["Si", 0.3333, 0.1667, 0.3992], ["Si", 0.5, 0.5, 0.3992], ["Si", 0.6667, 0.8333, 0.3992], ["Si", 0.5, 1.0, 0.3992], ["Si", 0.6667, 0.3333, 0.3992], ["Si", 0.8333, 0.6667, 0.3992], ["Si", 0.8333, 0.1667, 0.3992], ["C", 0.1667, 0.6667, 0.3847], ["C", 0.3333, 0.0, 0.3847], ["C", 0.1667, 0.1667, 0.3847], ["C", 0.3333, 0.5, 0.3847], ["C", 0.5, 0.8333, 0.3847], ["C", 0.5, 0.3333, 0.3847], ["C", 0.6667, 0.6667, 0.3847], ["C", 0.8333, 0.0, 0.3847], ["C", 0.6667, 0.1667, 0.3847], ["C", 0.8333, 0.5, 0.3847], ["C", 0.0, 0.8333, 0.3847], ["C", 0.0, 0.3333, 0.3847], ["H", 0.1667, 0.6667, 0.36], ["H", 0.3333, 0.0, 0.36], ["H", 0.1667, 0.1667, 0.36], ["H", 0.3333, 0.5, 0.36], ["H", 0.5, 0.8333, 0.36], ["H", 0.5, 0.3333, 0.36], ["H", 0.6667, 0.6667, 0.36], ["H", 0.8333, 0.0, 0.36], ["H", 0.6667, 0.1667, 0.36], ["H", 0.8333, 0.5, 0.36], ["H", 0.0, 0.8333, 0.36], ["H", 0.0, 0.3333, 0.36], ["Si", 0.9981, 0.501, 0.0019], ["Si", 0.1682, 0.8373, 0.0004], ["Si", 0.9966, 0.0008, 0.9995], ["Si", 0.1679, 0.3363, 0.9995], ["Si", 0.329, 0.6657, 0.9991], ["Si", 0.3311, 0.1694, 0.9988], ["Si", 0.5015, 0.5032, 0.9997], ["Si", 0.6642, 0.8347, 0.9999], ["Si", 0.5009, 0.0021, 0.9992], ["Si", 0.6623, 0.3332, 0.0005], ["Si", 0.8345, 0.6692, 0.0003], ["Si", 0.8333, 0.1724, 0.9987], ["C", 0.1652, 0.6688, 0.0145], ["C", 0.334, 0.0031, 0.014], ["C", 0.1641, 0.1677, 0.0137], ["C", 0.333, 0.5021, 0.0142], ["C", 0.4967, 0.8327, 0.0134], ["C", 0.4974, 0.3343, 0.0143], ["C", 0.6678, 0.6697, 0.0146], ["C", 0.8313, 0.0035, 0.0137], ["C", 0.6665, 0.168, 0.0142], ["C", 0.8311, 0.5007, 0.0147], ["C", 0.0013, 0.8366, 0.0143], ["C", 0.0008, 0.3353, 0.0144], ["Si", 0.1668, 0.6672, 0.0581], ["Si", 0.3336, 0.0008, 0.0577], ["Si", 0.1663, 0.1668, 0.0576], ["Si", 0.3333, 0.5004, 0.0577], ["Si", 0.4993, 0.833, 0.0575], ["Si", 0.4993, 0.3332, 0.0578], ["Si", 0.6668, 0.6672, 0.0579], ["Si", 0.8329, 0.0008, 0.0576], ["Si", 0.6666, 0.1666, 0.0577], ["Si", 0.8326, 0.5001, 0.0582], ["Si", 0.0004, 0.8342, 0.0579], ["Si", 0.0001, 0.3333, 0.058], ["C", 0.1667, 0.5, 0.0724], ["C", 0.3333, 0.8333, 0.0724], ["C", 0.1667, 1.0, 0.0724], ["C", 0.3333, 0.3333, 0.0724], ["C", 0.5, 0.6667, 0.0724], ["C", 0.5, 0.1667, 0.0724], ["C", 0.6667, 0.5, 0.0724], ["C", 0.8333, 0.8333, 0.0724], ["C", 0.6667, 1.0, 0.0724], ["C", 0.8333, 0.3333, 0.0724], ["C", 0.0, 0.6667, 0.0724], ["C", 0.0, 0.1667, 0.0724], ["Si", 0.1667, 0.5, 0.116], ["Si", 0.3333, 0.8333, 0.116], ["Si", 0.1667, 1.0, 0.116], ["Si", 0.3333, 0.3333, 0.116], ["Si", 0.5, 0.6667, 0.116], ["Si", 0.5, 0.1667, 0.116], ["Si", 0.6667, 0.5, 0.116], ["Si", 0.8333, 0.8333, 0.116], ["Si", 0.6667, 1.0, 0.116], ["Si", 0.8333, 0.3333, 0.116], ["Si", 0.0, 0.6667, 0.116], ["Si", 0.0, 0.1667, 0.116], ["C", 0.1667, 0.6667, 0.1305], ["C", 0.3333, 0.0, 0.1305], ["C", 0.1667, 0.1667, 0.1305], ["C", 0.3333, 0.5, 0.1305], ["C", 0.5, 0.8333, 0.1305], ["C", 0.5, 0.3333, 0.1305], ["C", 0.6667, 0.6667, 0.1305], ["C", 0.8333, 0.0, 0.1305], ["C", 0.6667, 0.1667, 0.1305], ["C", 0.8333, 0.5, 0.1305], ["C", 0.0, 0.8333, 0.1305], ["C", 0.0, 0.3333, 0.1305], ["Si", 0.1667, 0.6667, 0.174], ["Si", 0.3333, 0.0, 0.174], ["Si", 0.1667, 0.1667, 0.174], ["Si", 0.3333, 0.5, 0.174], ["Si", 0.5, 0.8333, 0.174], ["Si", 0.5, 0.3333, 0.174], ["Si", 0.6667, 0.6667, 0.174], ["Si", 0.8333, 0.0, 0.174], ["Si", 0.6667, 0.1667, 0.174], ["Si", 0.8333, 0.5, 0.174], ["Si", 0.0, 0.8333, 0.174], ["Si", 0.0, 0.3333, 0.174], ["C", 1.0, 0.5, 0.1883], ["C", 0.1667, 0.8333, 0.1883], ["C", 0.0, 0.0, 0.1883], ["C", 0.1667, 0.3333, 0.1883], ["C", 0.3333, 0.6667, 0.1883], ["C", 0.3333, 0.1667, 0.1883], ["C", 0.5, 0.5, 0.1883], ["C", 0.6667, 0.8333, 0.1883], ["C", 0.5, 1.0, 0.1883], ["C", 0.6667, 0.3333, 0.1883], ["C", 0.8333, 0.6667, 0.1883], ["C", 0.8333, 0.1667, 0.1883], ["Si", 1.0, 0.5, 0.232], ["Si", 0.1667, 0.8333, 0.232], ["Si", 0.0, 0.0, 0.232], ["Si", 0.1667, 0.3333, 0.232], ["Si", 0.3333, 0.6667, 0.232], ["Si", 0.3333, 0.1667, 0.232], ["Si", 0.5, 0.5, 0.232], ["Si", 0.6667, 0.8333, 0.232], ["Si", 0.5, 1.0, 0.232], ["Si", 0.6667, 0.3333, 0.232], ["Si", 0.8333, 0.6667, 0.232], ["Si", 0.8333, 0.1667, 0.232], ["C", 0.1667, 0.6667, 0.2465], ["C", 0.3333, 0.0, 0.2465], ["C", 0.1667, 0.1667, 0.2465], ["C", 0.3333, 0.5, 0.2465], ["C", 0.5, 0.8333, 0.2465], ["C", 0.5, 0.3333, 0.2465], ["C", 0.6667, 0.6667, 0.2465], ["C", 0.8333, 0.0, 0.2465], ["C", 0.6667, 0.1667, 0.2465], ["C", 0.8333, 0.5, 0.2465], ["C", 0.0, 0.8333, 0.2465], ["C", 0.0, 0.3333, 0.2465], ["H", 0.1667, 0.6667, 0.2711], ["H", 0.3333, 0.0, 0.2711], ["H", 0.1667, 0.1667, 0.2711], ["H", 0.3333, 0.5, 0.2711], ["H", 0.5, 0.8333, 0.2711], ["H", 0.5, 0.3333, 0.2711], ["H", 0.6667, 0.6667, 0.2711], ["H", 0.8333, 0.0, 0.2711], ["H", 0.6667, 0.1667, 0.2711], ["H", 0.8333, 0.5, 0.2711], ["H", 0.0, 0.8333, 0.2711], ["H", 0.0, 0.3333, 0.2711], ["O", 0.1239, 0.7456, 0.8381], ["O", 0.5017, 0.5076, 0.9627], ["O", 0.9655, 0.1952, 0.8483], ["O", 0.8647, 0.7186, 0.7277], ["O", 0.3025, 0.5457, 0.7499], ["O", 0.6362, 0.34, 0.7818], ["O", 0.6972, 0.345, 0.896], ["O", 0.2136, 0.3043, 0.8939], ["O", 0.8954, 0.9861, 0.7974], ["Hf", 0.6799, 0.703, 0.7018], ["O", 0.9822, 0.5135, 0.6691], ["O", 0.4829, 0.6709, 0.7117], ["O", 0.947, 0.5345, 0.7826], ["O", 0.18, 0.3174, 0.6697], ["Hf", 0.2417, 0.6832, 0.8651], ["Hf", 0.8685, 0.3156, 0.8626], ["Hf", 0.7534, 0.5507, 0.8823], ["O", 0.8455, 0.6819, 0.9627], ["O", 0.8128, 0.4591, 0.8414], ["O", 0.5538, 0.7957, 0.7984], ["O", 0.1228, 0.9297, 0.7175], ["O", 0.0874, 0.3511, 0.7801], ["O", 0.9265, 0.5239, 0.7262], ["O", 0.8539, 0.7283, 0.8518], ["O", 0.9936, 0.5022, 0.9633], ["Hf", 0.597, 0.9722, 0.8258], ["O", 0.6638, 0.3337, 0.6691], ["O", 0.3606, 0.5775, 0.8491], ["Hf", 0.929, 0.6522, 0.817], ["O", 0.5009, 0.004, 0.9616], ["O", 0.4276, 0.1415, 0.7299], ["O", 0.3922, 0.8608, 0.8407], ["O", 0.8051, 0.1857, 0.7377], ["O", 0.6652, 0.8552, 0.8503], ["Dy", 0.346, 0.9347, 0.7045], ["O", 0.9105, 0.2807, 0.9046], ["O", 0.5771, 0.4817, 0.8505], ["O", 0.305, 0.6518, 0.961], ["Hf", 0.9212, 0.8735, 0.762], ["Hf", 0.8017, 0.8079, 0.9365], ["O", 0.9396, 0.5725, 0.9092], ["Hf", 0.5992, 0.1505, 0.7568], ["O", 0.2698, 0.7274, 0.7798], ["O", 0.4526, 0.0665, 0.7997], ["O", 0.1779, 0.8362, 0.9616], ["O", 0.2229, 0.5735, 0.9048], ["Dy", 0.8938, 0.9536, 0.8522], ["O", 0.7123, 0.8268, 0.7428], ["O", 0.9799, 0.9928, 0.9615], ["O", 0.6653, 0.1602, 0.8495], ["Hf", 0.2654, 0.8744, 0.8038], ["O", 0.3009, 0.312, 0.7256], ["O", 0.006, 0.0111, 0.6687], ["O", 0.6826, 0.8294, 0.6684], ["O", 0.6655, 0.332, 0.9628], ["Hf", 0.5494, 0.638, 0.8284], ["O", 0.7185, 0.1109, 0.7916], ["Hf", 0.9123, 0.1578, 0.7724], ["O", 0.8458, 0.1977, 0.9607], ["O", 0.841, 0.1878, 0.6687], ["Hf", 0.291, 0.3722, 0.7728], ["O", 0.3006, 0.6302, 0.6676], ["O", 0.0121, 0.0834, 0.7422], ["O", 0.1713, 0.3375, 0.9612], ["O", 0.476, 0.5222, 0.7897], ["Hf", 0.1399, 0.1133, 0.7025], ["Dy", 0.3489, 0.4911, 0.9308], ["O", 0.2574, 0.2811, 0.8165], ["Hf", 0.5115, 0.3184, 0.7012], ["O", 0.6677, 0.8356, 0.9619], ["Dy", 0.5721, 0.2909, 0.8279], ["Hf", 0.0136, 0.7066, 0.6981], ["Hf", 0.8643, 0.3299, 0.7001], ["Hf", 0.1404, 0.6635, 0.9332], ["O", 0.1878, 0.7115, 0.7212], ["O", 0.6847, 0.3186, 0.7247], ["O", 0.2474, 0.8242, 0.9008], ["Hf", 0.2863, 0.4916, 0.6998], ["O", 0.7891, 0.6697, 0.7872], ["O", 0.6748, 0.6469, 0.9074], ["O", 0.9064, 0.9615, 0.9025], ["O", 0.6021, 0.5035, 0.7265], ["O", 0.4981, 0.0023, 0.6687], ["Dy", 0.3552, 0.0203, 0.9341], ["Hf", 0.821, 0.3632, 0.9345], ["O", 0.8327, 0.673, 0.6697], ["O", 0.4973, 0.4911, 0.6712], ["Hf", 0.1081, 0.5522, 0.7535], ["O", 0.1678, 0.8291, 0.6665], ["O", 0.3293, 0.1641, 0.6719], ["Hf", 0.1841, 0.3516, 0.8514], ["O", 0.0764, 0.4055, 0.7168], ["O", 0.0749, 0.8568, 0.7893], ["Dy", 0.0145, 0.1719, 0.9284], ["O", 0.0808, 0.4742, 0.851], ["Hf", 0.4945, 0.7577, 0.7541], ["O", 0.3233, 0.1638, 0.9612], ["O", 0.4982, 0.9379, 0.7423], ["Hf", 0.7632, 0.5112, 0.7535]]}, "structure_after_r2scan": {"lattice_angstrom": [[9.228, 5.328, 0.0], [-9.228, 5.328, 0.0], [0.0, 0.0, 43.419]], "sites_fractional": [["Si", 0.999, 0.5021, 0.631], ["Si", 0.1683, 0.8323, 0.6291], ["Si", 0.9988, 0.9993, 0.631], ["Si", 0.1682, 0.3287, 0.6315], ["Si", 0.3291, 0.6608, 0.6308], ["Si", 0.3319, 0.1628, 0.6319], ["Si", 0.4986, 0.4967, 0.6322], ["Si", 0.6679, 0.8324, 0.6316], ["Si", 0.5015, 0.9989, 0.6319], ["Si", 0.6665, 0.3313, 0.6309], ["Si", 0.8319, 0.6657, 0.6312], ["Si", 0.8341, 0.1676, 0.6312], ["C", 0.1657, 0.6649, 0.6158], ["C", 0.3347, 0.0001, 0.6167], ["C", 0.167, 0.1635, 0.6167], ["C", 0.3335, 0.4963, 0.6168], ["C", 0.4989, 0.8301, 0.6177], ["C", 0.4984, 0.3304, 0.6177], ["C", 0.6649, 0.6636, 0.6173], ["C", 0.8331, 0.0002, 0.617], ["C", 0.6673, 0.166, 0.6167], ["C", 0.8316, 0.4993, 0.6166], ["C", 0.9989, 0.8322, 0.6169], ["C", 0.0029, 0.3349, 0.6176], ["Si", 0.1663, 0.6659, 0.5728], ["Si", 0.3338, 0.0005, 0.5732], ["Si", 0.1669, 0.1661, 0.5732], ["Si", 0.3336, 0.4992, 0.5733], ["Si", 0.4998, 0.8327, 0.5738], ["Si", 0.4993, 0.3326, 0.5736], ["Si", 0.6659, 0.6656, 0.5735], ["Si", 0.8331, 0.0001, 0.5734], ["Si", 0.6667, 0.1664, 0.5733], ["Si", 0.8329, 0.4999, 0.5732], ["Si", 0.9994, 0.833, 0.5732], ["Si", 0.0009, 0.334, 0.5736], ["C", 0.1667, 0.5, 0.5588], ["C", 0.3333, 0.8333, 0.5588], ["C", 0.1667, 1.0, 0.5588], ["C", 0.3333, 0.3333, 0.5588], ["C", 0.5, 0.6667, 0.5588], ["C", 0.5, 0.1667, 0.5588], ["C", 0.6667, 0.5, 0.5588], ["C", 0.8333, 0.8333, 0.5588], ["C", 0.6667, 1.0, 0.5588], ["C", 0.8333, 0.3333, 0.5588], ["C", 0.0, 0.6667, 0.5588], ["C", 0.0, 0.1667, 0.5588], ["Si", 0.1667, 0.5, 0.5152], ["Si", 0.3333, 0.8333, 0.5152], ["Si", 0.1667, 1.0, 0.5152], ["Si", 0.3333, 0.3333, 0.5152], ["Si", 0.5, 0.6667, 0.5152], ["Si", 0.5, 0.1667, 0.5152], ["Si", 0.6667, 0.5, 0.5152], ["Si", 0.8333, 0.8333, 0.5152], ["Si", 0.6667, 1.0, 0.5152], ["Si", 0.8333, 0.3333, 0.5152], ["Si", 0.0, 0.6667, 0.5152], ["Si", 0.0, 0.1667, 0.5152], ["C", 0.1667, 0.6667, 0.5007], ["C", 0.3333, 0.0, 0.5007], ["C", 0.1667, 0.1667, 0.5007], ["C", 0.3333, 0.5, 0.5007], ["C", 0.5, 0.8333, 0.5007], ["C", 0.5, 0.3333, 0.5007], ["C", 0.6667, 0.6667, 0.5007], ["C", 0.8333, 0.0, 0.5007], ["C", 0.6667, 0.1667, 0.5007], ["C", 0.8333, 0.5, 0.5007], ["C", 0.0, 0.8333, 0.5007], ["C", 0.0, 0.3333, 0.5007], ["Si", 0.1667, 0.6667, 0.4572], ["Si", 0.3333, 0.0, 0.4572], ["Si", 0.1667, 0.1667, 0.4572], ["Si", 0.3333, 0.5, 0.4572], ["Si", 0.5, 0.8333, 0.4572], ["Si", 0.5, 0.3333, 0.4572], ["Si", 0.6667, 0.6667, 0.4572], ["Si", 0.8333, 0.0, 0.4572], ["Si", 0.6667, 0.1667, 0.4572], ["Si", 0.8333, 0.5, 0.4572], ["Si", 0.0, 0.8333, 0.4572], ["Si", 0.0, 0.3333, 0.4572], ["C", 1.0, 0.5, 0.4428], ["C", 0.1667, 0.8333, 0.4428], ["C", 0.0, 0.0, 0.4428], ["C", 0.1667, 0.3333, 0.4428], ["C", 0.3333, 0.6667, 0.4428], ["C", 0.3333, 0.1667, 0.4428], ["C", 0.5, 0.5, 0.4428], ["C", 0.6667, 0.8333, 0.4428], ["C", 0.5, 1.0, 0.4428], ["C", 0.6667, 0.3333, 0.4428], ["C", 0.8333, 0.6667, 0.4428], ["C", 0.8333, 0.1667, 0.4428], ["Si", 1.0, 0.5, 0.3992], ["Si", 0.1667, 0.8333, 0.3992], ["Si", 0.0, 0.0, 0.3992], ["Si", 0.1667, 0.3333, 0.3992], ["Si", 0.3333, 0.6667, 0.3992], ["Si", 0.3333, 0.1667, 0.3992], ["Si", 0.5, 0.5, 0.3992], ["Si", 0.6667, 0.8333, 0.3992], ["Si", 0.5, 1.0, 0.3992], ["Si", 0.6667, 0.3333, 0.3992], ["Si", 0.8333, 0.6667, 0.3992], ["Si", 0.8333, 0.1667, 0.3992], ["C", 0.1667, 0.6667, 0.3847], ["C", 0.3333, 0.0, 0.3847], ["C", 0.1667, 0.1667, 0.3847], ["C", 0.3333, 0.5, 0.3847], ["C", 0.5, 0.8333, 0.3847], ["C", 0.5, 0.3333, 0.3847], ["C", 0.6667, 0.6667, 0.3847], ["C", 0.8333, 0.0, 0.3847], ["C", 0.6667, 0.1667, 0.3847], ["C", 0.8333, 0.5, 0.3847], ["C", 0.0, 0.8333, 0.3847], ["C", 0.0, 0.3333, 0.3847], ["H", 0.1667, 0.6667, 0.36], ["H", 0.3333, 0.0, 0.36], ["H", 0.1667, 0.1667, 0.36], ["H", 0.3333, 0.5, 0.36], ["H", 0.5, 0.8333, 0.36], ["H", 0.5, 0.3333, 0.36], ["H", 0.6667, 0.6667, 0.36], ["H", 0.8333, 0.0, 0.36], ["H", 0.6667, 0.1667, 0.36], ["H", 0.8333, 0.5, 0.36], ["H", 0.0, 0.8333, 0.36], ["H", 0.0, 0.3333, 0.36], ["Si", 0.9985, 0.5003, 0.0018], ["Si", 0.169, 0.8365, 0.0004], ["Si", 0.9972, 0.0001, 0.9999], ["Si", 0.1686, 0.3353, 0.9999], ["Si", 0.3298, 0.6645, 0.9994], ["Si", 0.3314, 0.1681, 0.9989], ["Si", 0.5027, 0.5024, 0.0], ["Si", 0.665, 0.8338, 0.9999], ["Si", 0.5015, 0.0013, 0.9994], ["Si", 0.6634, 0.3327, 0.0005], ["Si", 0.8351, 0.6687, 0.0005], ["Si", 0.8339, 0.1716, 0.9988], ["C", 0.1656, 0.668, 0.0145], ["C", 0.3346, 0.0023, 0.0141], ["C", 0.1647, 0.1669, 0.0138], ["C", 0.3338, 0.5012, 0.0143], ["C", 0.4976, 0.8321, 0.0134], ["C", 0.4982, 0.3334, 0.0143], ["C", 0.6687, 0.6692, 0.0147], ["C", 0.8316, 0.0027, 0.0137], ["C", 0.6671, 0.1675, 0.0142], ["C", 0.8318, 0.5003, 0.0146], ["C", 0.0022, 0.8359, 0.0143], ["C", 0.0015, 0.3349, 0.0143], ["Si", 0.1666, 0.667, 0.0581], ["Si", 0.3336, 0.0006, 0.0577], ["Si", 0.1663, 0.1666, 0.0576], ["Si", 0.3333, 0.5002, 0.0578], ["Si", 0.4994, 0.8328, 0.0575], ["Si", 0.4994, 0.333, 0.0577], ["Si", 0.667, 0.6671, 0.0579], ["Si", 0.8328, 0.0008, 0.0576], ["Si", 0.6667, 0.1664, 0.0577], ["Si", 0.8327, 0.5, 0.0581], ["Si", 0.0006, 0.834, 0.0579], ["Si", 0.0002, 0.3332, 0.0579], ["C", 0.1667, 0.5, 0.0724], ["C", 0.3333, 0.8333, 0.0724], ["C", 0.1667, 1.0, 0.0724], ["C", 0.3333, 0.3333, 0.0724], ["C", 0.5, 0.6667, 0.0724], ["C", 0.5, 0.1667, 0.0724], ["C", 0.6667, 0.5, 0.0724], ["C", 0.8333, 0.8333, 0.0724], ["C", 0.6667, 1.0, 0.0724], ["C", 0.8333, 0.3333, 0.0724], ["C", 0.0, 0.6667, 0.0724], ["C", 0.0, 0.1667, 0.0724], ["Si", 0.1667, 0.5, 0.116], ["Si", 0.3333, 0.8333, 0.116], ["Si", 0.1667, 1.0, 0.116], ["Si", 0.3333, 0.3333, 0.116], ["Si", 0.5, 0.6667, 0.116], ["Si", 0.5, 0.1667, 0.116], ["Si", 0.6667, 0.5, 0.116], ["Si", 0.8333, 0.8333, 0.116], ["Si", 0.6667, 1.0, 0.116], ["Si", 0.8333, 0.3333, 0.116], ["Si", 0.0, 0.6667, 0.116], ["Si", 0.0, 0.1667, 0.116], ["C", 0.1667, 0.6667, 0.1305], ["C", 0.3333, 0.0, 0.1305], ["C", 0.1667, 0.1667, 0.1305], ["C", 0.3333, 0.5, 0.1305], ["C", 0.5, 0.8333, 0.1305], ["C", 0.5, 0.3333, 0.1305], ["C", 0.6667, 0.6667, 0.1305], ["C", 0.8333, 0.0, 0.1305], ["C", 0.6667, 0.1667, 0.1305], ["C", 0.8333, 0.5, 0.1305], ["C", 0.0, 0.8333, 0.1305], ["C", 0.0, 0.3333, 0.1305], ["Si", 0.1667, 0.6667, 0.174], ["Si", 0.3333, 0.0, 0.174], ["Si", 0.1667, 0.1667, 0.174], ["Si", 0.3333, 0.5, 0.174], ["Si", 0.5, 0.8333, 0.174], ["Si", 0.5, 0.3333, 0.174], ["Si", 0.6667, 0.6667, 0.174], ["Si", 0.8333, 0.0, 0.174], ["Si", 0.6667, 0.1667, 0.174], ["Si", 0.8333, 0.5, 0.174], ["Si", 0.0, 0.8333, 0.174], ["Si", 0.0, 0.3333, 0.174], ["C", 1.0, 0.5, 0.1883], ["C", 0.1667, 0.8333, 0.1883], ["C", 0.0, 0.0, 0.1883], ["C", 0.1667, 0.3333, 0.1883], ["C", 0.3333, 0.6667, 0.1883], ["C", 0.3333, 0.1667, 0.1883], ["C", 0.5, 0.5, 0.1883], ["C", 0.6667, 0.8333, 0.1883], ["C", 0.5, 1.0, 0.1883], ["C", 0.6667, 0.3333, 0.1883], ["C", 0.8333, 0.6667, 0.1883], ["C", 0.8333, 0.1667, 0.1883], ["Si", 1.0, 0.5, 0.232], ["Si", 0.1667, 0.8333, 0.232], ["Si", 0.0, 0.0, 0.232], ["Si", 0.1667, 0.3333, 0.232], ["Si", 0.3333, 0.6667, 0.232], ["Si", 0.3333, 0.1667, 0.232], ["Si", 0.5, 0.5, 0.232], ["Si", 0.6667, 0.8333, 0.232], ["Si", 0.5, 1.0, 0.232], ["Si", 0.6667, 0.3333, 0.232], ["Si", 0.8333, 0.6667, 0.232], ["Si", 0.8333, 0.1667, 0.232], ["C", 0.1667, 0.6667, 0.2465], ["C", 0.3333, 0.0, 0.2465], ["C", 0.1667, 0.1667, 0.2465], ["C", 0.3333, 0.5, 0.2465], ["C", 0.5, 0.8333, 0.2465], ["C", 0.5, 0.3333, 0.2465], ["C", 0.6667, 0.6667, 0.2465], ["C", 0.8333, 0.0, 0.2465], ["C", 0.6667, 0.1667, 0.2465], ["C", 0.8333, 0.5, 0.2465], ["C", 0.0, 0.8333, 0.2465], ["C", 0.0, 0.3333, 0.2465], ["H", 0.1667, 0.6667, 0.2711], ["H", 0.3333, 0.0, 0.2711], ["H", 0.1667, 0.1667, 0.2711], ["H", 0.3333, 0.5, 0.2711], ["H", 0.5, 0.8333, 0.2711], ["H", 0.5, 0.3333, 0.2711], ["H", 0.6667, 0.6667, 0.2711], ["H", 0.8333, 0.0, 0.2711], ["H", 0.6667, 0.1667, 0.2711], ["H", 0.8333, 0.5, 0.2711], ["H", 0.0, 0.8333, 0.2711], ["H", 0.0, 0.3333, 0.2711], ["O", 0.1327, 0.7406, 0.8373], ["O", 0.5049, 0.5076, 0.9631], ["O", 0.977, 0.1963, 0.8484], ["O", 0.8717, 0.7188, 0.7283], ["O", 0.3039, 0.5416, 0.7486], ["O", 0.6413, 0.3387, 0.7818], ["O", 0.6978, 0.3459, 0.8963], ["O", 0.22, 0.3015, 0.8941], ["O", 0.9018, 0.9861, 0.7975], ["Hf", 0.6863, 0.7057, 0.702], ["O", 0.9852, 0.5124, 0.669], ["O", 0.4888, 0.6705, 0.7119], ["O", 0.9515, 0.5317, 0.7824], ["O", 0.1819, 0.3168, 0.6695], ["Hf", 0.2509, 0.6847, 0.8655], ["Hf", 0.8812, 0.3155, 0.8623], ["Hf", 0.7635, 0.5528, 0.8824], ["O", 0.8469, 0.6817, 0.9628], ["O", 0.8236, 0.4587, 0.8414], ["O", 0.5637, 0.8018, 0.7983], ["O", 0.1292, 0.9297, 0.7169], ["O", 0.0929, 0.3483, 0.7798], ["O", 0.9288, 0.5216, 0.7259], ["O", 0.8721, 0.7323, 0.8524], ["O", 0.9946, 0.5019, 0.9631], ["Hf", 0.6054, 0.9739, 0.8258], ["O", 0.6666, 0.3336, 0.6691], ["O", 0.3713, 0.579, 0.8494], ["Hf", 0.9366, 0.6511, 0.8168], ["O", 0.501, 0.0024, 0.9618], ["O", 0.4329, 0.1399, 0.7299], ["O", 0.401, 0.862, 0.8411], ["O", 0.8094, 0.1848, 0.7373], ["O", 0.674, 0.8551, 0.8502], ["Dy", 0.3497, 0.9321, 0.7045], ["O", 0.9138, 0.2798, 0.9048], ["O", 0.5917, 0.488, 0.8487], ["O", 0.3063, 0.6481, 0.9614], ["Hf", 0.9277, 0.8725, 0.7624], ["Hf", 0.8049, 0.808, 0.9368], ["O", 0.9448, 0.5709, 0.909], ["Hf", 0.6047, 0.148, 0.7565], ["O", 0.277, 0.7222, 0.78], ["O", 0.4624, 0.0629, 0.7999], ["O", 0.1816, 0.8359, 0.9615], ["O", 0.2313, 0.5752, 0.9051], ["Dy", 0.9025, 0.9528, 0.8527], ["O", 0.717, 0.8248, 0.7435], ["O", 0.9807, 0.9919, 0.9618], ["O", 0.6776, 0.1618, 0.8497], ["Hf", 0.2734, 0.8708, 0.8035], ["O", 0.3072, 0.3107, 0.7253], ["O", 0.0076, 0.0089, 0.6688], ["O", 0.6845, 0.8285, 0.6686], ["O", 0.6684, 0.3317, 0.9629], ["Hf", 0.5585, 0.6415, 0.8278], ["O", 0.7284, 0.1154, 0.7918], ["Hf", 0.9173, 0.156, 0.7716], ["O", 0.8476, 0.1958, 0.9607], ["O", 0.8416, 0.1855, 0.6686], ["Hf", 0.2964, 0.3718, 0.7719], ["O", 0.3048, 0.6327, 0.6678], ["O", 0.0162, 0.0798, 0.742], ["O", 0.1733, 0.3362, 0.9615], ["O", 0.4782, 0.5321, 0.7881], ["Hf", 0.1436, 0.1117, 0.7019], ["Dy", 0.3505, 0.487, 0.9314], ["O", 0.2704, 0.2861, 0.8163], ["Hf", 0.5148, 0.3167, 0.7009], ["O", 0.6692, 0.8333, 0.9618], ["Dy", 0.5843, 0.2917, 0.8284], ["Hf", 0.0168, 0.7047, 0.6978], ["Hf", 0.8668, 0.3283, 0.6995], ["Hf", 0.146, 0.6627, 0.9336], ["O", 0.1903, 0.7102, 0.7215], ["O", 0.6881, 0.3171, 0.7248], ["O", 0.2502, 0.8232, 0.9008], ["Hf", 0.2923, 0.4916, 0.6989], ["O", 0.7938, 0.6684, 0.7877], ["O", 0.6827, 0.6475, 0.907], ["O", 0.9118, 0.9626, 0.9027], ["O", 0.6088, 0.5034, 0.7259], ["O", 0.5009, 0.0026, 0.6687], ["Dy", 0.3571, 0.0194, 0.9341], ["Hf", 0.8222, 0.362, 0.9345], ["O", 0.8351, 0.6717, 0.6699], ["O", 0.4952, 0.4881, 0.6713], ["Hf", 0.1109, 0.5489, 0.7528], ["O", 0.1709, 0.828, 0.6666], ["O", 0.3314, 0.1626, 0.6717], ["Hf", 0.1962, 0.3537, 0.8517], ["O", 0.079, 0.4034, 0.7162], ["O", 0.0821, 0.8544, 0.7894], ["Dy", 0.0162, 0.171, 0.929], ["O", 0.0922, 0.4745, 0.8515], ["Hf", 0.4967, 0.7519, 0.7546], ["O", 0.322, 0.1602, 0.9614], ["O", 0.5016, 0.9342, 0.7428], ["Hf", 0.7671, 0.5101, 0.7535]]}, "definitions": "The barrier for holes is the channel's valence edge less the insulator's, and that for electrons is the insulator's conduction edge less the channel's. By our own rule, the glass's valence edge passes over one filled level for every 20 anions, which in oxides usually puts it 0.2 to 0.7 eV under the highest, and with nitrogen can put it further. Its conduction edge passes over up to as many empty levels that are spread over fewer than ten atoms.", "run_times": ["r²SCAN and HSE06 on the channel's crystal in our DFT code (8 atoms): 8 s on 16 vCPUs (Intel Xeon).", "melt, quench and vibrations of the glass with PET-MAD, 6 runs (87 atoms): 1,244 to 1,996 s each on 4 vCPUs (AMD EPYC).", "r²SCAN relaxation of the glass in our DFT code, 6 runs (87 atoms): 182 to 443 s each on 16 vCPUs (Intel Xeon).", "levels of the glass in our DFT code, once with HSE06 and twice with dielectric-dependent PBE0, 6 runs (87 atoms): 542 to 656 s each on 16 vCPUs (Intel Xeon).", "melt and quench of the insulator on the channel with PET-MAD, 10 runs (267 atoms): 1,197 to 1,462 s each on 16 vCPUs (AMD EPYC).", "r²SCAN relaxation of the stack in our DFT code, 10 runs (363 atoms): 322 to 644 s each on 16 vCPUs (Intel Xeon)."]}